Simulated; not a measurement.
{"formula": "RuSb2", "space_group": "Pnnm", "property": "an insulator's quasiparticle gap, with spin–orbit coupling", "method": {"name": "G₀W₀ with spin–orbit coupling, starting from the crystal as relaxed in r²SCAN", "program": "dft", "run_in": "G₀W₀ with spin–orbit coupling", "as_run": ["G₀W₀ from r²SCAN, by the DFT code, on the structure that r²SCAN relaxed in the DFT code, with the screening's full dependence on frequency and without phonons. Each band edge is then moved as spin–orbit coupling moves it in r²SCAN."], "by_quantity": ["band gap, least direct gap: G₀W₀ from r²SCAN, plus r²SCAN's shift by spin–orbit coupling"], "in_general": "One step of many-body perturbation theory corrects the band edges, usually r²SCAN's. With elements beyond Ni, each then moves as spin–orbit coupling moves it in r²SCAN. Excitons and phonons are left out. On 23 heavy-atom crystals it missed measured gaps by 0.2 eV on average and 0.9 at worst, mostly too wide. Beyond those, CsF's was 0.8 too narrow. Those tests extrapolated the basis, where this calculation takes the DFT code's correction for it, and their errors needn't hold where compact d or f levels form a band edge. The DFT code calculates the quasiparticle levels, and r²SCAN's with and without the coupling. Our own scripts extrapolate the first in k-points, apply the DFT code's correction for the incomplete basis, interpolate them onto the crystal's denser bands, and add the coupling's effect.", "caveats": ["No parameter was fitted to measurement, but r²SCAN is G₀W₀'s usual start here because it came nearest to measured gaps in tests, which may have included this crystal."]}, "notes": ["G₀W₀ from r²SCAN, by the DFT code, on the structure that r²SCAN relaxed in the DFT code, with the screening's full dependence on frequency and without phonons. Each band edge is then moved as spin–orbit coupling moves it in r²SCAN."], "caution": "Some of these results are doubtful; see the notes after them.", "structure": {"cell": {"a": 5.979, "b": 6.714, "c": 3.214}, "sites": [["Ru", "2a", 0, 0, 0], ["Sb", "4g", 0.1825, 0.3588, 0]], "relaxed_in": "r²SCAN", "starting_structure": "a measured one from the Crystallography Open Database"}, "values": {"band_gap_by_G₀W₀_plus_r²SCAN's_shift_by_spin–orbit_coupling_in_eV": 0.41, "least_direct_gap_by_G₀W₀_plus_r²SCAN's_shift_by_spin–orbit_coupling_in_eV": 0.84, "excess_of_the_least_direct_gap_over_the_band_gap_by_G₀W₀_plus_r²SCAN's_shift_by_spin–orbit_coupling_in_eV": 0.43}, "notes_on_the_results": {"notes": ["Band gap in G₀W₀, with spin–orbit coupling: 0.41 eV, indirect, from the zone-boundary point k = (0.5, 0.5, 0.5) to a point near k = (0, 0, 0.28). The least direct gap is 0.84 eV, at a point near k = (0, 0.28, 0.25). Here k is in the reciprocal axes of the conventional cell. Without the coupling the band gap is 0.38 eV. The steps and the error that follow are of that gap.", "In r²SCAN, G₀W₀'s two edge states lie 0.15 eV apart. With bare exact exchange in place of r²SCAN's exchange and correlation they would lie 4.2 eV apart, so screening takes back 3.8 eV. The quasiparticles' weights Z are 0.78 at the top and 0.73 at the bottom.", "Convergence: 300 k-points, with the screening and the empty bands cut off at 100 eV, give an unconverged 0.66 eV between the final edge states. Extrapolating the mesh, from 108 and 300 points, changes that by 0.00 eV. The DFT code's own correction for the incomplete basis, taken from two further runs on that finer mesh, one without it and one with it and with the program's own choice of bands and screening cutoff, changes those states' separation by −0.28 eV. An edge lies between the mesh's points, where the correction is interpolated. The numerical error is about ±0.25 eV, mostly from the basis. That error's share from the basis isn't measured for this crystal, but is taken as 40% of the correction, and at least 0.25 eV.", "So narrow a gap in r²SCAN screens too strongly, and one step of GW from it is unreliable. The compact d levels of Ru converge very slowly with the basis in GW, so where they form a band edge, the gap rests on the DFT code's correction for that basis, and may be off by a few tenths of an eV. But its accuracy isn't established for Ru, where the error may be larger."], "on_the_method": {"caveats": ["So narrow a gap in r²SCAN screens too strongly, and one step of GW from it is unreliable. The compact d levels of Ru converge very slowly with the basis in GW, so where they form a band edge, the gap rests on the DFT code's correction for that basis, and may be off by a few tenths of an eV. But its accuracy isn't established for Ru, where the error may be larger.", "An edge lies between the mesh's points, where the correction is interpolated. The numerical error is about ±0.25 eV, mostly from the basis. That error's share from the basis isn't measured for this crystal, but is taken as 40% of the correction, and at least 0.25 eV."], "uncertainty_of_the_calculation": {"band gap": "0.25 eV"}}}, "run_times": {"this_calculation": ["G₀W₀@r²SCAN quasiparticle energies with their ground state, 2 runs (6 atoms, 339 bands, 100 eV screening cutoff): 4.5 min (72 k-points) and 6.2 min (108 k-points) on 16 vCPUs.", "G₀W₀@r²SCAN quasiparticle energies with their ground state (6 atoms, 300 k-points, 339 bands, 100 eV screening cutoff): 40 min on 60 vCPUs (AMD EPYC).", "r²SCAN single point with band energies, 3 runs (6 atoms, 168 k-points): from 4 s (bands at 4 k-points) to 13 s (bands at 67 k-points) on 4 vCPUs, summing to 22 s.", "G₀W₀@r²SCAN quasiparticle energies without the basis correction, with their ground state (6 atoms, 300 k-points, 339 bands, 100 eV screening cutoff): 2.2 min on 16 vCPUs (Intel Xeon).", "G₀W₀@r²SCAN quasiparticle energies with the basis correction, with their ground state (6 atoms, 300 k-points, 231 bands, 100 eV screening cutoff): 2.0 min on 16 vCPUs (Intel Xeon).", "r²SCAN+SOC single point with band energies (6 atoms, 108 k-points, with a search for the band edges over many further k-points): 79 s on 16 vCPUs (AMD EPYC).", "Together these used 44 vCPU-hours."]}}